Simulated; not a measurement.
{"film": "amorphous Al₂SiO₅", "gas": "HF", "bond": "Al–O", "reaction": "Al–O + HF → Al–F + H–O", "method": "Plane-wave PAW DFT in VASP 6.6.1, at Γ, in fixed periodic cells with one molecule and no spin. The learned potential PET-MAD, with D3(BJ), proposed paths from each bond's roomiest sides, chose the bonds that DFT repeats, and chose the optimiser's steps. r²SCAN+rVV10 converged every minimum and saddle on its own forces at 400 eV, and relaxed down both sides of each saddle. Vibrations, and the energies that an outcome or a doubt quotes, are also at those settings. The other energies are single points at those structures, at 600 eV and with harder PAW datasets for most non-metals, in r²SCAN+rVV10, r²SCAN, rev-vdW-DF2 and PBE0-D3(BJ), of which the last three may prefer other structures. The top and the products were also tried as a triplet and with opposed spins, in r²SCAN+rVV10.", "cells": "The film is modelled by 6 periodic cells, with no surface, which were chosen from 8 for a low energy, a wide gap and few dangling bonds. First the learned potential PET-MAD-S 1.6 quenched them from the melt at a median of about 70 K/ps, with springs to keep hot anions from pairing. r²SCAN, in an earlier build of our DFT code, then aged each by keeping whichever of over 100 local disturbances lowered it, and r²SCAN+rVV10 relaxed it to zero stress. This record uses 3 of them, with their atoms relaxed again in VASP.", "atoms_in_a_cell": {"Al": 28, "O": 70, "Si": 14}, "check_against_measurements": "These reactions missed our check against the literature, which is thin, and covers only H₂O and H₂ at Si–O, Ge–O, Si–Si and Si–N. With zero-point energies, r²SCAN+rVV10's lowest energies of reaction were 0.5 to 1.6 eV under four measured enthalpies, in silica, a sodium silicate and amorphous silicon, with one sign right. That mean error of 1.1 eV, or 530% of their size, misses both our first mark of 35% and the looser 0.3 eV that replaced it. Looking afterwards, we found each measured value between our lowest and typical ones, so these quickly made cells' most strained bonds are probably weaker than those that such measurements see. Only two of three measured orders were right, as H₂ came out harder to free from silicon than from its nitride. Two barriers met their mark of 25% on average, which says little: H₂'s release from silicon was 36% too high, and SiO₂'s typical barrier for H₂O matched a value that a model only extrapolates from the growth of cracks.", "known_errors": "In 14 such reactions of small molecules, all four functionals put the top too low against CCSD(T), by 0.16 to 0.23 eV on average (12 to 18%). So their agreement doesn't bound the error, and a rate may be 10³ to 10⁴ times too high at 25 °C, though tunnelling would raise the true one. Their energies of reaction were 0.03 to 0.05 eV off (4 to 8%). At 26 bonds in films, none of them a sulphide or selenide, our second DFT code agreed in r²SCAN+rVV10 to about 0.01 eV (1 to 2%). So did a 2×2×2 mesh, but for In₂O₃ and silicon's Si–Si, where it was 0.05 to 0.08 eV higher (3 to 13%). The search can miss the molecule's lowest pose near a bond, which leaves a barrier too low. The rest is by the learned potential. In a cell twice as wide, tops moved by 0.05 eV on average (3%) and products by 0.08 eV (13%), mostly down. The choice of random bonds leaves a typical value unsure by about 0.2 eV (11% of a top, and 27% of an energy of reaction), and a lowest value depends on these cells' few most strained bonds. The search is less sure in a film with a metal. In three of six such cases, twice the effort found a top or products 0.3 to 0.4 eV lower (about half the lowest values' mean size). It moved medians by up to 0.4 eV (45% of their mean size) for H₂O, and by up to 1.9 eV (160%) for HBr in Al₂O₃, so a large molecule's typical values in a dense film mean little.", "definitions": "The molecule H–Y splits across one of the film's bonds M–X, to give M–Y and X–H. Here M is Al, X is O, and Y is the molecule's F. At a metal, Y usually ends among several cations, of which M is only one and needn't be the nearest, so a film's different bonds can give much the same products. Energies over the free gas include the strain of making room in a cell of fixed volume, which a surface would spare, and which can outweigh the bonds' own energies in a dense film or for a large molecule. The molecule reacts alone, inside the film. A second molecule, a surface, a charge or a radical can lower the barrier greatly. Other reactions, as where H goes to an atom that isn't bonded to M, weren't searched, and may be easier or end lower. These products too may lie lower once they have moved further apart. The top is the path's highest saddle, and the barrier counts from the lowest minimum found before it, which is usually the intact molecule near the bond or bound to M. Its way through the film to that minimum isn't included, and may be the slower step. The potential also proposed other forms of the molecule and of the products near the path's two ends, and the ways between those and the path weren't followed. The energy of reaction is that of the products' lowest form found. Where the film relaxed lower once the gas was taken away, energies count from that. Rates are for one bond, by harmonic transition-state theory, with no tunnelling or back reaction. Only the molecule, M, X and X's own H vibrate, none more softly than 60 cm⁻¹. A prefactor goes with the barrier as given, and so holds the zero-point term. The rate at 1 bar is the rate once there times the chance that a molecule is there, in equilibrium with an ideal gas, and free energies have each gas at 1 bar. The film needn't last at these temperatures.", "search": "The cells have 378 such bonds. The potential searched 24 at random, and 24 more whose tops or products were their cell's lowest in a quicker look at the rest. At the random ones it found the molecule splitting at another bond first at 9, a saddle at 8, the molecule falling apart once it was put there at 4, no path at 2 and products that didn't last at 1. Those counts aren't DFT's.", "summary_eV": {"the lowest top over the free gas": {"note": "Of the 6 bonds studied, the molecule falls apart with no barrier once it's put there at 2 and splits at another bond first at 1. The lowest start with no barrier lies about 0.9 eV under the free gas, in r²SCAN+rVV10. By the potential, the molecule splits at another bond first at 9 of 24 random bonds, so it may have easier ways to react."}, "the barrier at the bond with the lowest top": {"note": "Of the 6 bonds studied, the molecule falls apart with no barrier once it's put there at 2 and splits at another bond first at 1. By the potential, the molecule splits at another bond first at 9 of 24 random bonds, so it may have easier ways to react."}, "the lowest energy of reaction": {"r²SCAN+rVV10": -2.15, "r²SCAN": -1.98, "rev-vdW-DF2": -1.87, "PBE0-D3(BJ)": -1.96, "note": "M and X stay bonded."}, "a typical top over the free gas": {"r²SCAN+rVV10": 0.9, "r²SCAN": 1.09, "rev-vdW-DF2": 1.06, "PBE0-D3(BJ)": 1.06, "note": "It's over 2 bonds. The potential found a path of this reaction's own at only 12 of 24 random bonds. Of the 3 typical bonds studied, the molecule falls apart with no barrier once it's put there at 1. A doubt at one of them: The path's stretches weren't all joined by saddles' own descents, so it may have a further hump. The path's own end is only 0.09 eV under its top, so the way on to the products' lowest form may pass higher."}, "a typical barrier": {"note": "None is given at a metal, where it would mostly measure dragging a bound molecule from another cation to a crowded bond."}, "a typical energy of reaction": {"r²SCAN+rVV10": -0.21, "r²SCAN": -0.01, "rev-vdW-DF2": -0.01, "PBE0-D3(BJ)": -0.03, "note": "It's over 3 bonds. The potential found a path of this reaction's own at only 12 of 24 random bonds. M and X stay bonded at 1 of them."}}, "methods_agree_on": {"the sign of the lowest energy of reaction": true, "the sign of a typical energy of reaction": true, "the order of the bonds' tops": true, "the order of their energies of reaction": true}, "bonds": [{"cell": 1, "atoms_M_and_X": [28, 42], "chosen_for": "being typical", "outcome": "The path has one saddle. The barrier counts from another minimum of the molecule's, which lies 0.43 eV under the path's start. With the rest of the film held, the reacting atoms have no unstable vibration at the top, so their softest stands in for it, and any rate is rougher. The products' lowest form is 0.08 eV under the path's own end.", "over_the_free_gas_and_the_bare_film_eV": {"before the top": {"r²SCAN+rVV10": 0.62, "r²SCAN": 0.81, "rev-vdW-DF2": 0.88, "PBE0-D3(BJ)": 0.75}, "top": {"r²SCAN+rVV10": 1.09, "r²SCAN": 1.28, "rev-vdW-DF2": 1.29, "PBE0-D3(BJ)": 1.26}, "products": {"r²SCAN+rVV10": 0.04, "r²SCAN": 0.25, "rev-vdW-DF2": 0.16, "PBE0-D3(BJ)": 0.23}}, "barrier_eV": {"r²SCAN+rVV10": 0.47, "r²SCAN": 0.47, "rev-vdW-DF2": 0.41, "PBE0-D3(BJ)": 0.51}, "r²SCAN+rVV10": {"zero-point_energies_to_add_eV": {"before the top": 0.07, "top": 0.03, "products": 0.1}, "bare_film": {"M's_neighbours_Å": "O 1.69, O 1.75, O 1.76, O 1.80", "X's_neighbours_Å": "Si 1.64, Al 1.80, Al 1.96", "angles_at_X_from_M_degrees": [92, 138], "distances_Å": {"M–X": 1.8}, "Bader_charges": {"M": 2.49, "X": -1.67}, "gap_at_Γ_eV": {"r²SCAN+rVV10": 4.53, "PBE0-D3(BJ)": 6.51}}, "before the top": {"distances_Å": {"M–X": 1.83, "M–Y": 2.33, "Y–H": 1.03, "X–H": 2.43}, "Bader_charges": {"M": 2.5, "X": -1.66, "Y": -0.83, "H": 0.72}, "Y's_neighbours_Å": "H 1.03, Al 2.33", "other_bonds_changed": {"parted": {"Al–O": 1}}, "gap_at_Γ_eV": {"r²SCAN+rVV10": 4.71, "PBE0-D3(BJ)": 6.69}}, "top": {"distances_Å": {"M–X": 1.84, "M–Y": 2.14, "Y–H": 1.18, "X–H": 1.15}, "Bader_charges": {"M": 2.5, "X": -1.58, "Y": -0.83, "H": 0.68}, "other_bonds_changed": {"made": {"Al–O": 1}, "parted": {"Al–O(X)": 1, "Al–O": 1}}, "gap_at_Γ_eV": {"r²SCAN+rVV10": 4.61, "PBE0-D3(BJ)": 6.59}}, "products": {"distances_Å": {"M–X": 3.0, "M–Y": 1.72, "Y–H": 3.39, "X–H": 1.0}, "Bader_charges": {"M": 2.5, "X": -1.54, "Y": -0.88, "H": 0.67}, "Y's_neighbours_Å": "Al 1.72, Al 2.42", "gap_at_Γ_eV": {"r²SCAN+rVV10": 4.44, "PBE0-D3(BJ)": 6.42}}, "atoms_about_M_at_the_top_Å": "Al(M) 0.00 0.00 0.00; O -1.34 0.91 0.52; O -0.35 -1.74 -0.01; O 1.11 -0.34 -1.36; O(X) 1.16 0.50 1.34; H(H) 1.34 1.37 0.61; F(Y) 0.96 1.87 -0.40; Al 0.84 -2.14 -1.35; Al -1.03 2.30 1.57; Al 1.86 0.66 -2.54; Si 2.25 0.44 2.53; O -0.49 3.67 0.58; O 3.03 -0.98 2.22; O -0.29 2.34 3.18; O 1.79 2.46 -2.56; O 1.51 0.31 3.98; O 3.72 2.18 -0.46; O 3.03 1.85 2.54; Si 2.82 3.17 -1.44; O 2.17 4.15 -0.38", "rates": {"25 °C": {"log10_prefactor_per_s": 13.4, "log10_rate_once_there_per_s": 5.4, "log10_rate_at_1_bar_per_s": -13.4, "its_range_over_the_methods": [-16.8, -13.4], "free_energy_of_reaction_eV": 0.56}, "400 °C": {"log10_prefactor_per_s": 13.2, "log10_rate_once_there_per_s": 9.7, "log10_rate_at_1_bar_per_s": -3.2, "its_range_over_the_methods": [-4.7, -3.2], "free_energy_of_reaction_eV": 1.13}, "900 °C": {"log10_prefactor_per_s": 13.1, "log10_rate_once_there_per_s": 11.1, "log10_rate_at_1_bar_per_s": 0.4, "its_range_over_the_methods": [-0.5, 0.4], "free_energy_of_reaction_eV": 1.86}}}}, {"cell": 1, "atoms_M_and_X": [28, 46], "chosen_for": "being typical", "outcome": "The path has one saddle. The barrier counts from another minimum of the molecule's, which lies 0.66 eV under the path's start. With the rest of the film held, the reacting atoms have no unstable vibration at the top, so their softest stands in for it, and any rate is rougher. The products' lowest form is 1.27 eV under the path's own end.", "over_the_free_gas_and_the_bare_film_eV": {"before the top": {"r²SCAN+rVV10": -0.67, "r²SCAN": -0.48, "rev-vdW-DF2": -0.47, "PBE0-D3(BJ)": -0.53}, "top": {"r²SCAN+rVV10": 0.7, "r²SCAN": 0.89, "rev-vdW-DF2": 0.83, "PBE0-D3(BJ)": 0.86}, "products": {"r²SCAN+rVV10": -0.66, "r²SCAN": -0.49, "rev-vdW-DF2": -0.34, "PBE0-D3(BJ)": -0.52}}, "barrier_eV": {"r²SCAN+rVV10": 1.37, "r²SCAN": 1.37, "rev-vdW-DF2": 1.3, "PBE0-D3(BJ)": 1.39}, "r²SCAN+rVV10": {"zero-point_energies_to_add_eV": {"before the top": 0.06, "top": 0.02, "products": 0.14}, "bare_film": {"M's_neighbours_Å": "O 1.69, O 1.75, O 1.76, O 1.80", "X's_neighbours_Å": "Al 1.71, Al 1.75, Al 1.92", "angles_at_X_from_M_degrees": [93, 146], "distances_Å": {"M–X": 1.75}, "Bader_charges": {"M": 2.49, "X": -1.66}, "gap_at_Γ_eV": {"r²SCAN+rVV10": 4.53, "PBE0-D3(BJ)": 6.51}}, "before the top": {"distances_Å": {"M–X": 1.77, "M–Y": 2.58, "Y–H": 1.02, "X–H": 3.41}, "Bader_charges": {"M": 2.5, "X": -1.65, "Y": -0.83, "H": 0.74}, "Y's_neighbours_Å": "H 1.02", "gap_at_Γ_eV": {"r²SCAN+rVV10": 4.6, "PBE0-D3(BJ)": 6.57}}, "top": {"distances_Å": {"M–X": 1.98, "M–Y": 1.92, "Y–H": 1.09, "X–H": 1.26}, "Bader_charges": {"M": 2.51, "X": -1.58, "Y": -0.8, "H": 0.66}, "other_bonds_changed": {"made": {"Al–O": 1}}, "gap_at_Γ_eV": {"r²SCAN+rVV10": 4.51, "PBE0-D3(BJ)": 6.49}}, "products": {"distances_Å": {"M–X": 3.08, "M–Y": 1.74, "Y–H": 3.2, "X–H": 0.98}, "Bader_charges": {"M": 2.5, "X": -1.51, "Y": -0.89, "H": 0.66}, "Y's_neighbours_Å": "Al 1.74, Al 1.89", "other_bonds_changed": {"made": {"Al–F(Y)": 1, "Al–O": 1}}, "gap_at_Γ_eV": {"r²SCAN+rVV10": 4.61, "PBE0-D3(BJ)": 6.59}}, "atoms_about_M_at_the_top_Å": "Al(M) 0.00 0.00 0.00; O -1.39 0.74 0.67; O -0.03 -1.77 -0.01; O 0.96 0.83 1.31; F(Y) -0.61 0.64 -1.71; H(H) 0.34 0.13 -1.91; O(X) 1.41 -0.25 -1.37; Al -0.63 2.06 1.66; Al 1.13 -2.15 -1.36; O 0.11 -2.06 -2.79; O 2.61 -2.27 -0.38; Al 2.25 0.66 -2.61; O 1.93 2.39 -2.27; O -2.75 0.69 -3.00; O 1.50 0.06 -4.07; Al 0.20 -1.41 -4.43; O 3.95 0.74 -2.57", "rates": {"25 °C": {"log10_prefactor_per_s": 13.1, "log10_rate_once_there_per_s": -10.1, "log10_rate_at_1_bar_per_s": -10.1, "its_range_over_the_methods": [-10.5, -9.2], "free_energy_of_reaction_eV": -0.1}, "400 °C": {"log10_prefactor_per_s": 12.8, "log10_rate_once_there_per_s": 2.6, "log10_rate_at_1_bar_per_s": -0.1, "its_range_over_the_methods": [-1.5, -0.1], "free_energy_of_reaction_eV": 0.49}, "900 °C": {"log10_prefactor_per_s": 12.8, "log10_rate_once_there_per_s": 6.9, "log10_rate_at_1_bar_per_s": 2.3, "its_range_over_the_methods": [1.4, 2.3], "free_energy_of_reaction_eV": 1.27}}}, "doubts": ["Some of these results are doubtful; see the notes after them."], "notes_on_the_results": {"doubts": ["The path's stretches weren't all joined by saddles' own descents, so it may have a further hump.", "The path's own end is only 0.09 eV under its top, so the way on to the products' lowest form may pass higher."]}}, {"cell": 2, "atoms_M_and_X": [9, 37], "chosen_for": "being typical", "outcome": "Once put beside the bond, the molecule falls apart with no barrier. It was let go from a structure that the potential had relaxed with the molecule held together, which is no minimum, and which r²SCAN+rVV10 at 400 eV puts about 1.6 eV over the free gas. M and X stay bonded in the products.", "over_the_free_gas_and_the_bare_film_eV": {"products": {"r²SCAN+rVV10": 0.0, "r²SCAN": 0.2, "rev-vdW-DF2": 0.16, "PBE0-D3(BJ)": 0.21}}, "r²SCAN+rVV10": {"zero-point_energies_to_add_eV": {"products": 0.12}, "bare_film": {"M's_neighbours_Å": "O 1.73, O 1.75, O 1.79, O 1.80", "X's_neighbours_Å": "Al 1.80, Al 1.83, Al 1.86", "angles_at_X_from_M_degrees": [123, 127], "distances_Å": {"M–X": 1.8}, "Bader_charges": {"M": 2.5, "X": -1.66}, "gap_at_Γ_eV": {"r²SCAN+rVV10": 4.51, "PBE0-D3(BJ)": 6.47}}, "products": {"distances_Å": {"M–X": 2.0, "M–Y": 1.87, "Y–H": 2.4, "X–H": 1.01}, "Bader_charges": {"M": 2.53, "X": -1.56, "Y": -0.9, "H": 0.66}, "Y's_neighbours_Å": "Al 1.84, Al 1.87", "other_bonds_changed": {"made": {"Al–F(Y)": 1}}, "gap_at_Γ_eV": {"r²SCAN+rVV10": 4.52, "PBE0-D3(BJ)": 6.48}}, "atoms_about_M_in_the_products_Å": "Al(M) 0.00 0.00 0.00; O -1.44 -0.96 -0.06; O 0.66 1.59 -0.34; O 0.03 0.23 1.83; F(Y) 0.43 -0.62 -1.71; O(X) 1.63 -1.14 0.19; H(H) 2.33 -0.54 -0.24; Si 2.16 1.89 0.11; O -0.95 1.31 -2.51; Al 1.24 -2.98 -0.61; O 3.16 0.80 -0.54; Al 2.42 -1.79 1.74; Al 1.60 -0.93 -3.10; O 1.93 0.84 -2.99; Al 0.57 2.01 -3.01; Si -1.87 0.21 -3.21; O 1.64 -2.55 -2.37; O 1.67 -3.28 1.16; O -1.05 -1.11 -3.67; Al 3.57 0.77 -2.24; O 4.06 -1.72 1.42", "rates": {"25 °C": {"free_energy_of_reaction_eV": 0.55}, "400 °C": {"free_energy_of_reaction_eV": 1.15}, "900 °C": {"free_energy_of_reaction_eV": 1.95}}}}, {"cell": 2, "atoms_M_and_X": [11, 78], "chosen_for": "a low top", "outcome": "By DFT, the molecule splits at another bond first, so only these products are given, as DFT relaxed them from the potential's. M and X stay bonded in the products.", "over_the_free_gas_and_the_bare_film_eV": {"products": {"r²SCAN+rVV10": -1.52, "r²SCAN": -1.35, "rev-vdW-DF2": -1.28, "PBE0-D3(BJ)": -1.34}}, "r²SCAN+rVV10": {"zero-point_energies_to_add_eV": {"products": 0.09}, "bare_film": {"M's_neighbours_Å": "O 1.72, O 1.80, O 1.81, O 1.82", "X's_neighbours_Å": "Si 1.60, Al 1.72", "angles_at_X_from_M_degrees": [156], "distances_Å": {"M–X": 1.72}, "Bader_charges": {"M": 2.5, "X": -1.63}, "gap_at_Γ_eV": {"r²SCAN+rVV10": 4.51, "PBE0-D3(BJ)": 6.47}}, "products": {"distances_Å": {"M–X": 1.9, "M–Y": 1.84, "Y–H": 2.53, "X–H": 1.05}, "Bader_charges": {"M": 2.53, "X": -1.55, "Y": -0.9, "H": 0.68}, "Y's_neighbours_Å": "Al 1.84, Al 1.96", "other_bonds_changed": {"made": {"Al–F(Y)": 1}, "parted": {"Al–O": 1}}, "gap_at_Γ_eV": {"r²SCAN+rVV10": 4.08, "PBE0-D3(BJ)": 6.04}}, "atoms_about_M_in_the_products_Å": "Al(M) 0.00 0.00 0.00; O -1.27 -0.89 0.90; O -0.39 1.40 -1.10; F(Y) -0.29 -1.05 -1.48; O 0.33 0.81 1.67; O(X) 1.83 -0.35 -0.37; H(H) 1.95 0.11 -1.30; Al -1.27 0.19 2.36; O -2.52 -0.10 -1.56; Al 0.09 1.24 -2.84; Al -2.08 -1.83 -1.66; O 1.79 0.85 -2.58; Si 3.03 -1.45 0.02; O 2.84 -1.90 1.53; O -1.19 -3.29 -1.97; O 2.88 -2.78 -0.94; O 4.43 -0.65 -0.26; Si 2.95 1.50 -3.49", "rates": {"25 °C": {"free_energy_of_reaction_eV": -1.01}, "400 °C": {"free_energy_of_reaction_eV": -0.39}, "900 °C": {"free_energy_of_reaction_eV": 0.4}}}}, {"cell": 2, "atoms_M_and_X": [18, 40], "chosen_for": "a low top", "outcome": "The path has one saddle. With the final settings and zero-point energies next to no barrier is left, so it has no rate. M and X stay bonded in the products.", "over_the_free_gas_and_the_bare_film_eV": {"before the top": {"r²SCAN+rVV10": -0.62, "r²SCAN": -0.44, "rev-vdW-DF2": -0.43, "PBE0-D3(BJ)": -0.45}, "top": {"r²SCAN+rVV10": -0.6, "r²SCAN": -0.42, "rev-vdW-DF2": -0.42, "PBE0-D3(BJ)": -0.41}, "products": {"r²SCAN+rVV10": -1.63, "r²SCAN": -1.45, "rev-vdW-DF2": -1.42, "PBE0-D3(BJ)": -1.42}}, "barrier_eV": {"r²SCAN+rVV10": 0.02, "r²SCAN": 0.02, "rev-vdW-DF2": 0.02, "PBE0-D3(BJ)": 0.03}, "r²SCAN+rVV10": {"zero-point_energies_to_add_eV": {"before the top": 0.05, "top": 0.01, "products": 0.08}, "top's_imaginary_wavenumber_with_the_rest_of_the_film_held_per_cm": 124, "bare_film": {"M's_neighbours_Å": "O 1.71, O 1.72, O 1.82, O 1.82", "X's_neighbours_Å": "Si 1.58, Al 1.72", "angles_at_X_from_M_degrees": [121], "distances_Å": {"M–X": 1.72}, "Bader_charges": {"M": 2.49, "X": -1.62}, "gap_at_Γ_eV": {"r²SCAN+rVV10": 4.51, "PBE0-D3(BJ)": 6.47}}, "before the top": {"distances_Å": {"M–X": 1.76, "M–Y": 2.16, "Y–H": 0.99, "X–H": 1.62}, "Bader_charges": {"M": 2.51, "X": -1.6, "Y": -0.84, "H": 0.77}, "Y's_neighbours_Å": "H 0.99, Al 2.16", "gap_at_Γ_eV": {"r²SCAN+rVV10": 4.55, "PBE0-D3(BJ)": 6.52}}, "top": {"distances_Å": {"M–X": 1.79, "M–Y": 2.07, "Y–H": 1.05, "X–H": 1.39}, "Bader_charges": {"M": 2.51, "X": -1.58, "Y": -0.83, "H": 0.73}, "gap_at_Γ_eV": {"r²SCAN+rVV10": 4.55, "PBE0-D3(BJ)": 6.52}}, "products": {"distances_Å": {"M–X": 1.88, "M–Y": 1.84, "Y–H": 2.58, "X–H": 1.03}, "Bader_charges": {"M": 2.52, "X": -1.55, "Y": -0.9, "H": 0.69}, "Y's_neighbours_Å": "Al 1.84, Al 2.02", "other_bonds_changed": {"made": {"Al–F(Y)": 1}, "parted": {"Al–O": 1}}, "gap_at_Γ_eV": {"r²SCAN+rVV10": 4.24, "PBE0-D3(BJ)": 6.21}}, "atoms_about_M_at_the_top_Å": "Al(M) 0.00 0.00 0.00; O -0.62 -0.36 -1.57; O(X) 1.75 -0.34 0.18; O -0.39 0.20 1.78; O -0.49 1.79 0.05; H(H) 1.21 -1.61 0.39; F(Y) 0.24 -2.01 0.45; Si -1.14 1.80 1.64; O -2.40 -1.28 1.19; Si 2.92 0.35 -0.67; O 2.15 0.90 -1.98; Al 0.10 -1.04 3.01; O 0.41 -2.63 -2.44; O 1.62 -1.78 2.70; Al -2.36 -3.03 1.13; O 3.72 1.53 0.03; O 4.07 -0.73 -1.10; O 2.82 -3.04 -1.38; O -1.26 -4.31 0.86", "rates": {"25 °C": {"free_energy_of_reaction_eV": -1.12}, "400 °C": {"free_energy_of_reaction_eV": -0.53}, "900 °C": {"free_energy_of_reaction_eV": 0.24}}}}, {"cell": 2, "atoms_M_and_X": [26, 95], "chosen_for": "a low top and low products", "outcome": "Once put beside the bond, the molecule falls apart with no barrier. It was let go from a structure that the potential had relaxed with the molecule held together, which is no minimum, and which r²SCAN+rVV10 at 400 eV puts about 0.9 eV under the free gas. M and X stay bonded in the products.", "over_the_free_gas_and_the_bare_film_eV": {"products": {"r²SCAN+rVV10": -2.15, "r²SCAN": -1.98, "rev-vdW-DF2": -1.87, "PBE0-D3(BJ)": -1.96}}, "r²SCAN+rVV10": {"zero-point_energies_to_add_eV": {"products": 0.11}, "bare_film": {"M's_neighbours_Å": "O 1.70, O 1.73, O 1.75, O 1.80", "X's_neighbours_Å": "Al 1.70, Al 1.72", "angles_at_X_from_M_degrees": [126], "distances_Å": {"M–X": 1.7}, "Bader_charges": {"M": 2.48, "X": -1.62}, "gap_at_Γ_eV": {"r²SCAN+rVV10": 4.51, "PBE0-D3(BJ)": 6.47}}, "products": {"distances_Å": {"M–X": 1.86, "M–Y": 1.89, "Y–H": 2.13, "X–H": 0.98}, "Bader_charges": {"M": 2.53, "X": -1.51, "Y": -0.9, "H": 0.68}, "Y's_neighbours_Å": "Al 1.89, Al 1.95", "other_bonds_changed": {"made": {"Al–F(Y)": 1}}, "gap_at_Γ_eV": {"r²SCAN+rVV10": 4.68, "PBE0-D3(BJ)": 6.65}}, "atoms_about_M_in_the_products_Å": "Al(M) 0.00 0.00 0.00; O -0.49 1.62 0.34; O -1.39 -0.53 -0.96; O -0.93 -0.78 1.40; O(X) 0.99 -1.52 -0.43; F(Y) 1.63 0.82 -0.51; H(H) 1.82 -1.27 -0.89; Al -2.16 -1.59 0.34; O 0.95 0.81 2.62; Al 0.54 -3.22 -0.59; O -1.27 -3.14 -0.25; Al 2.30 1.78 1.94; O 1.72 3.00 0.76; Al 2.15 2.63 -1.00; O 1.54 2.49 -2.63; O 3.74 0.95 1.55; O 3.01 -3.18 0.01; O 3.16 -1.97 -2.30; O 1.54 -3.85 -1.97; O 3.87 2.49 -0.87; Si 3.11 -3.40 -1.58", "rates": {"25 °C": {"free_energy_of_reaction_eV": -1.62}, "400 °C": {"free_energy_of_reaction_eV": -1.04}, "900 °C": {"free_energy_of_reaction_eV": -0.29}}}}], "run_times": ["r²SCAN+rVV10 relaxation of the film alone, in VASP, 3 runs (112 atoms): 148 to 223 s each on 16 vCPUs (AMD EPYC).", "a search for the reaction's paths with the learned potential PET-MAD and D3(BJ), 3 runs (114 atoms): 4,625 to 11,484 s each on 8 vCPUs (AMD EPYC, Intel Xeon).", "r²SCAN+rVV10 search for the saddle and its two sides, in VASP, with the learned potential PET-MAD choosing the steps, 6 runs (114 atoms): 445 to 1,940 s each on 16 vCPUs (AMD EPYC).", "r²SCAN+rVV10 relaxation of the products, in VASP, with the learned potential PET-MAD choosing the steps, 6 runs (114 atoms): 121 to 240 s each on 16 vCPUs (AMD EPYC).", "single points in r²SCAN+rVV10, then rev-vdW-DF2, then r²SCAN, then PBE0-D3(BJ), in VASP, 15 runs (2 to 114 atoms): 238 to 1,640 s each on 16 vCPUs (AMD EPYC, Intel Xeon).", "r²SCAN+rVV10 vibrations of the reacting atoms, by finite differences, in VASP, 18 runs (112 to 114 atoms): 491 to 1,517 s each on 16 vCPUs (AMD EPYC, Intel Xeon).", "r²SCAN+rVV10 single points with no spin, opposed spins and as a triplet, in VASP, 9 runs (114 atoms): 483 to 1,559 s each on 16 vCPUs (AMD EPYC, Intel Xeon).", "r²SCAN+rVV10 relaxation of the film once the gas is taken out, in VASP, with the learned potential PET-MAD choosing the steps, 6 runs (112 atoms): 168 to 488 s each on 16 vCPUs (AMD EPYC, Intel Xeon).", "r²SCAN+rVV10 relaxation and vibrations of the free gas, in VASP (2 atoms): 341 s on 16 vCPUs (Intel Xeon)."]}